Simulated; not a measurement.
{"formula": "CsSmCdSe3", "space_group": "Cmcm", "property": "relaxed structure and ground state", "method": {"name": "LDA", "program": "our DFT code", "in_general": "The crystal is relaxed with density functional theory in our DFT code, a plane-wave PAW code, using LDA, the local density approximation, with spin. DFT starts from a learned potential's guess (PET-MAD or PET-OMat) where that lies near the starting structure, and from the starting structure too where the guess goes far. A few collinear magnetic orders are tried wherever a moment survives, and the relaxation keeps the starting symmetry unless such an order lowers it. All this is at 0 K, for perfectly ordered crystals, without zero-point energy, spin–orbit coupling, a Hubbard U or long-range dispersion forces.", "caveats": ["Holding 4f in the core can leave false steps in formation energy against La and Lu, which keep it in the valence. We haven't measured them in LDA. A frozen 4f shell overstates the lanthanides' contraction. In our r²SCAN tests against measured cells, insulators' volumes were typically 2% too large with Pr or Nd and 1 to 2% too small with Dy to Tm, against 0.5% too large with Y, La or Lu.", "Its PAW files were made for PBE, and in tests two programs' LDA formation energies typically differed by 0.01 eV per atom, and by 0.02 in oxides.", "Our PAW files hold the 4f electrons of Sm in the core, as those of a trivalent ion, so its 4f moments and levels are left out unless a method treats that shell by name."]}, "notes": ["Sm is calculated as trivalent, with its 4f electrons held in the core, so their moment and levels are left out. Its PAW file is pslibrary's, regenerated by Quantum ESPRESSO 7.5's atomic code with an added f projector that was set by agreement with VASP.", "Holding 4f in the core can leave false steps in formation energy against La and Lu, which keep it in the valence. We haven't measured them in LDA. A frozen 4f shell overstates the lanthanides' contraction. In our r²SCAN tests against measured cells, insulators' volumes were typically 2% too large with Pr or Nd and 1 to 2% too small with Dy to Tm, against 0.5% too large with Y, La or Lu."], "structure": {"cell": {"a": 4.223, "b": 15.441, "c": 10.971}, "sites": [["Cs", "4c", 0, 0.2555, 0.25], ["Sm", "4a", 0, 0, 0], ["Cd", "4c", 0, 0.5394, 0.25], ["Se", "4c", 0, 0.9361, 0.25], ["Se", "8f", 0, 0.3757, 0.5488]], "relaxed_in": "LDA", "starting_structure": "a measured one from the Crystallography Open Database", "before_relaxation": {"space_group": "Cmcm", "cell": {"a": 4.3, "b": 15.779, "c": 11.201}, "sites": [["Cs", "4c", 0, 0.2575, 0.25], ["Sm", "4a", 0, 0, 0], ["Cd", "4c", 0, 0.5407, 0.25], ["Se", "4c", 0, 0.9397, 0.25], ["Se", "8f", 0, 0.3783, 0.5488]]}}, "values": {"volume_Å3_per_atom": 29.81, "density_g_per_cm3": 5.87, "formation_energy_eV_per_atom": -1.369, "band_gap_eV": 1.95, "least_direct_gap_eV": 1.95, "magnetic_order_without_4f_moments": "none"}, "measured": ["Measured at 153 K: a = 4.300 Å, b = 15.779 Å and c = 11.201 Å (Mitchell et al., Inorganic Chemistry, 2003; COD 4313791). The relaxed volume is 5.9% smaller. In the measured cell, the relaxed fractional coordinates put every atom within 0.06 Å of its measured place."], "notes_on_the_results": {"notes": ["Relaxed CsSmCdSe₃: space group Cmcm, 12 atoms in the primitive cell, 29.81 Å³ per atom, 5.87 g/cm³", "Neighbours: Cs has 8 Se (2 at 3.50, 4 at 3.66 and 2 at 3.77 Å). Sm has 6 Se (4 at 2.90 and 2 at 2.91 Å) and 4 Cd at 3.51 Å [SmSe₆ octahedron, angles 87 to 93°]. Cd has 4 Se (2 at 2.57 and 2 at 2.65 Å) and 4 Sm at 3.51 Å [CdSe₄ tetrahedron, angles 106 to 119°]. Se1 has 2 Cd at 2.65 Å (106° apart), 2 Sm at 2.91 Å and 2 Cs at 3.50 Å. Se2 has 1 Cd at 2.57 Å, 2 Sm at 2.90 Å and 3 Cs (2 at 3.66 and 1 at 3.77 Å). The shortest Cs–Cd distance is 3.95 Å.", "Formation energy: −1.369 eV per atom, from bcc Cs (space group Im-3m), rhombohedral Sm (space group R-3m), hcp Cd (space group P6_3/mmc) and trigonal Se (space group P3_121).", "Magnetism: no moments survive from a start with parallel spins. Sm's 4f moment is left out, since its 4f electrons are held in the core.", "Band gap (LDA): 1.95 eV, direct, at Γ."]}, "run_times": {"this_calculation": ["Our DFT code, LDA single point, 2 runs (12 atoms): 14 s (120 k-points) and 37 s (24 k-points, spin-polarised) on 4 vCPUs.", "Our DFT code, LDA relaxation (12 atoms, 24 k-points, 6 steps): 31 s on 4 vCPUs (AMD EPYC).", "Our DFT code, LDA single point with band energies, 2 runs (12 atoms, 48 k-points): 17 s (bands at 8 k-points) and 38 s (bands at 52 k-points) on 4 vCPUs (Intel Xeon).", "Together these used 9.1 vCPU-minutes."]}}